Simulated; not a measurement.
{"material": "amorphous Hf₈₁La₁₉ oxide", "family": "amorphous high-κ oxides", "design": {"base": "Hf", "second": "La", "second_percent": 19, "third": null, "third_percent": 0, "fourth": null, "fourth_percent": 0, "nitrogen": 0}, "nominal_atomic_percent": {"Hf": 27.88, "La": 6.54, "O": 65.58}, "method": "One cell of this glass, which learned potentials quenched from the melt and DFT then relaxed. One cell's values scatter about the glass's. Springs kept the hot anions from pairing. So fast a quench leaves more disorder than a real glass has, and the composition may really crystallise or unmix. VASP then calculated the cells in r²SCAN+rVV10 at one k-point, without spin. A cell counts as relaxed if no force is over 0.15 eV/Å. A learned potential proposes how the ions follow a strain or a field, and directions in which it slides are pinned. That can leave one cell's modulus a fifth too high. The moduli are Voigt's averages, an upper bound. Neighbours are counted within 1.32 times the cation's usual distance to its three nearest anions, and their means are over the cations. The mean bond length averages each kind of bond's median. The formation energy is from the elements' crystals and molecules, whose runs had their own cutoff and k-meshes, with no correction. The electrons' responses are plain r²SCAN's. The spectrum is of independent electrons on a finer mesh, with the empty bands raised by HSE06's shift. Tauc's line is fitted where α is 30,000 to 200,000 per cm, and no gap is given where it ends well below the cells' lowest transitions. The index is at 633 nm, from ε∞ in a finite field, with that spectrum's dispersion.", "check_against_measurements": {"summary": "Against measurements on dense films and bulk glasses of oxides and oxynitrides, this method's mean error, and its root-mean-square error in a change, were: density 1% low and 5% (45 cases); Young's modulus 18% low and 21% (29 cases); index 1% high and 3% (34 cases); dielectric constant κ 3% low and 37% (76 cases); Tauc gap 13% low and 23% (31 cases, and 1 with no value). Over amorphous materials of all sorts, they were 1% high and 2% for 50 bond lengths, and 1% high and 13% for 53 coordination numbers. No formation energy or thermal conductivity was compared.", "properties": {"density": {"bar": "met", "least_change_taken_as_resolved": "12%"}, "Young's modulus": {"bar": "missed, with an error in a change of 21% (23% among films), against a bar of 11% and 64% for predicting no change", "least_change_taken_as_resolved": "26%"}, "refractive index": {"bar": "missed, with an error in a change of 4.1% among films, against a bar of 3.5% and 19% for predicting no change", "least_change_taken_as_resolved": "7%"}, "dielectric constant κ": {"bar": "missed, with an error in a change of 37% (45% among films), against a bar of 15% and 90% for predicting no change", "least_change_taken_as_resolved": "57%"}, "Tauc gap": {"bar": "missed, with an error in a change of 23%, against a bar of 9% and 39% for predicting no change", "least_change_taken_as_resolved": "26%"}, "mean bond length": {"bar": "missed, with an error in a change of 2.7% among films, against a bar of 2% and 22% for predicting no change", "least_change_taken_as_resolved": "4%"}, "mean coordination number": {"bar": "missed, with an error in a change of 13% (15% among films), against a bar of 10% and 69% for predicting no change", "least_change_taken_as_resolved": "17%"}}}, "atoms_in_the_cell": {"Hf": 28, "La": 8, "O": 68}, "density_g_per_cm3": 8.502, "youngs_modulus_gpa": 126.289, "mean_coordination": 6.472, "mean_bond_length_angstrom": 2.201, "formation_energy_ev_per_atom": -3.768, "static_dielectric_constant": 20.137, "refractive_index": 2.054, "tauc_gap_ev": 5.688, "bulk_modulus_gpa": 123.892, "shear_modulus_gpa": 47.473, "electronic_dielectric_constant": 4.102, "hse06_gap_between_levels_at_gamma_ev": 5.396, "failures": [], "structure_from_the_learned_potential": {"cubic_cell_side_angstrom": 11.23, "positions_angstrom": {"Hf": [[9.63, 6.303, 8.59], [6.319, 9.624, 6.427], [9.3, 8.976, 3.935], [1.603, 4.57, 3.997], [3.883, 1.306, 1.647], [10.05, 2.846, 3.593], [8.923, 0.909, 5.92], [3.339, 6.94, 10.41], [3.449, 3.623, 6.508], [1.132, 7.806, 2.08], [3.775, 7.055, 7.148], [4.308, 9.433, 1.041], [2.779, 4.306, 0.92], [4.263, 8.354, 4.187], [6.403, 7.094, 2.086], [8.761, 5.736, 4.436], [9.341, 9.584, 8.642], [10.208, 3.837, 6.707], [3.896, 10.239, 9.225], [6.641, 7.983, 9.865], [3.458, 0.802, 4.832], [1.154, 4.686, 9.058], [9.271, 8.965, 0.495], [0.642, 10.908, 3.527], [6.55, 0.325, 10.515], [5.596, 1.4, 7.584], [0.287, 2.349, 0.828], [1.17, 10.431, 10.863]], "La": [[9.422, 5.348, 0.698], [6.757, 0.0, 3.315], [9.021, 2.236, 9.502], [0.578, 7.277, 5.874], [6.752, 4.679, 7.206], [1.172, 1.114, 7.499], [5.474, 4.047, 3.459], [6.024, 4.112, 10.674]], "O": [[6.908, 0.443, 6.108], [10.939, 1.264, 2.565], [0.699, 9.915, 1.526], [4.769, 0.814, 9.552], [10.695, 9.501, 10.238], [8.516, 4.678, 9.378], [10.892, 5.847, 10.017], [3.516, 1.38, 6.848], [5.335, 2.922, 5.985], [10.654, 2.146, 5.534], [8.79, 9.902, 2.181], [2.256, 2.338, 1.243], [5.349, 7.907, 6.042], [4.899, 10.506, 7.534], [3.148, 11.062, 0.323], [9.709, 7.405, 5.082], [8.747, 7.726, 9.772], [5.046, 6.636, 3.525], [6.999, 5.045, 4.855], [8.979, 4.409, 2.901], [2.334, 3.334, 8.104], [4.542, 5.302, 6.947], [8.232, 10.3, 10.464], [8.555, 2.699, 7.016], [6.672, 5.216, 1.51], [0.421, 3.777, 2.488], [1.091, 6.479, 3.551], [1.606, 0.03, 5.317], [3.77, 4.957, 10.552], [4.748, 10.332, 4.797], [10.645, 4.573, 4.829], [2.22, 5.233, 5.817], [9.77, 3.147, 0.38], [2.101, 6.424, 0.766], [8.388, 1.764, 4.066], [4.94, 7.481, 0.4], [5.515, 0.053, 1.248], [4.881, 1.574, 3.447], [7.592, 9.505, 4.841], [1.167, 3.888, 10.909], [0.234, 8.92, 3.766], [4.613, 3.176, 1.174], [3.017, 8.655, 2.537], [2.817, 8.022, 5.655], [5.481, 9.671, 10.488], [2.697, 8.84, 10.809], [4.332, 8.14, 8.789], [5.607, 9.033, 2.602], [9.854, 0.045, 7.628], [0.248, 0.961, 10.625], [7.225, 2.053, 11.129], [3.202, 4.703, 2.851], [8.91, 5.464, 6.687], [2.374, 6.39, 8.639], [10.298, 8.133, 7.694], [5.78, 3.116, 8.586], [11.038, 3.038, 8.373], [7.508, 7.917, 0.548], [1.969, 10.659, 8.897], [8.151, 7.202, 3.118], [7.245, 0.78, 8.69], [10.476, 7.508, 1.295], [0.031, 5.467, 7.503], [6.219, 6.214, 9.281], [2.593, 2.815, 4.81], [10.002, 10.798, 4.694], [2.601, 0.332, 3.007], [7.365, 9.007, 8.055]]}}, "structure_relaxed_by_dft": {"cubic_cell_side_angstrom": 11.202, "positions_angstrom": {"Hf": [[9.624, 6.333, 8.558], [6.3, 9.576, 6.395], [9.281, 8.95, 3.898], [1.601, 4.57, 4.021], [3.856, 1.298, 1.635], [10.041, 2.85, 3.56], [8.917, 0.917, 5.89], [3.332, 6.919, 10.373], [3.444, 3.607, 6.518], [1.123, 7.781, 2.082], [3.756, 7.011, 7.119], [4.273, 9.404, 1.044], [2.713, 4.291, 0.938], [4.248, 8.323, 4.172], [6.37, 7.08, 2.07], [8.742, 5.738, 4.422], [9.28, 9.602, 8.625], [10.192, 3.848, 6.684], [3.887, 10.208, 9.199], [6.613, 7.964, 9.842], [3.448, 0.79, 4.83], [1.151, 4.687, 9.053], [9.251, 8.938, 0.486], [0.641, 10.885, 3.51], [6.528, 0.303, 10.5], [5.626, 1.376, 7.558], [0.259, 2.316, 0.794], [1.158, 10.391, 10.802]], "La": [[9.357, 5.342, 0.657], [6.744, 0.008, 3.31], [8.936, 2.268, 9.46], [0.585, 7.309, 5.886], [6.758, 4.674, 7.197], [1.144, 1.104, 7.491], [5.461, 4.044, 3.432], [5.951, 4.083, 10.667]], "O": [[6.907, 0.432, 6.082], [10.924, 1.262, 2.547], [0.687, 9.888, 1.501], [4.779, 0.816, 9.514], [10.657, 9.473, 10.193], [8.52, 4.705, 9.369], [10.893, 5.895, 9.982], [3.534, 1.368, 6.834], [5.34, 2.917, 6.023], [10.641, 2.154, 5.507], [8.742, 9.89, 2.162], [2.233, 2.3, 1.172], [5.338, 7.853, 6.019], [4.914, 10.474, 7.522], [3.139, 11.035, 0.273], [9.706, 7.395, 5.053], [8.729, 7.722, 9.755], [5.017, 6.598, 3.511], [6.983, 5.033, 4.839], [8.985, 4.425, 2.886], [2.326, 3.314, 8.105], [4.532, 5.25, 7.061], [8.201, 10.252, 10.447], [8.541, 2.709, 6.97], [6.653, 5.19, 1.504], [0.474, 3.752, 2.481], [1.115, 6.475, 3.564], [1.596, 0.04, 5.31], [3.674, 4.915, 10.498], [4.745, 10.297, 4.799], [10.645, 4.576, 4.806], [2.291, 5.268, 5.822], [9.705, 3.117, 0.405], [2.096, 6.413, 0.781], [8.378, 1.764, 4.036], [4.92, 7.457, 0.411], [5.481, 0.038, 1.249], [4.858, 1.584, 3.449], [7.587, 9.485, 4.823], [1.086, 3.904, 10.909], [0.24, 8.905, 3.755], [4.568, 3.171, 1.178], [2.994, 8.647, 2.541], [2.812, 8.037, 5.64], [5.46, 9.639, 10.465], [2.68, 8.809, 10.782], [4.322, 8.104, 8.766], [5.591, 9.002, 2.596], [9.857, 0.067, 7.592], [0.244, 0.954, 10.546], [7.182, 2.029, 11.132], [3.188, 4.676, 2.86], [8.904, 5.484, 6.663], [2.344, 6.401, 8.607], [10.25, 8.155, 7.664], [6.006, 3.034, 8.609], [11.004, 3.053, 8.356], [7.501, 7.869, 0.545], [1.956, 10.601, 8.844], [8.106, 7.195, 3.119], [7.273, 0.68, 8.665], [10.43, 7.478, 1.326], [0.052, 5.468, 7.479], [6.184, 6.178, 9.305], [2.571, 2.809, 4.826], [9.979, 10.779, 4.665], [2.599, 0.325, 2.991], [7.332, 8.958, 8.032]]}}, "run_times": ["melt and quench on the learned potential PET-MAD-S 1.6 (with VASP's single points, to correct its pressure), 6 runs (96 to 104 atoms): 5,334 to 9,306 s each on 4 vCPUs (AMD EPYC, Intel Xeon).", "r²SCAN+rVV10 relaxation in VASP, 6 runs (96 to 104 atoms): 430 to 1,486 s each on 16 vCPUs (AMD EPYC, Intel Xeon).", "r²SCAN response to a field in VASP, 4 runs (96 to 104 atoms): 1,646 to 3,503 s each on 16 vCPUs (AMD EPYC, Intel Xeon).", "r²SCAN+rVV10 force constants in VASP, 4 runs (96 to 104 atoms): 482 to 1,218 s each on 16 vCPUs (AMD EPYC, Intel Xeon).", "r²SCAN+rVV10 elastic constants in VASP, 6 runs (96 to 104 atoms): 1,103 to 2,516 s each on 16 vCPUs (AMD EPYC, Intel Xeon).", "HSE06 levels in VASP, 4 runs (96 to 104 atoms): 195 to 534 s each on 16 vCPUs (AMD EPYC, Intel Xeon).", "r²SCAN optical spectrum in VASP, 4 runs (96 to 104 atoms): 1,077 to 1,376 s each on 16 vCPUs (AMD EPYC)."]}